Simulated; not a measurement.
{"formula": "Y3Cu5Al6", "space_group": "Pmmn", "property": "relaxed structure and formation energy", "method": {"name": "r²SCAN", "program": "dft", "known_error": "On alloys and other crystals with few anions or none in our tests, it missed measured formation enthalpies by 0.05 eV per atom and volumes by 1.5% on average. Its competing phases and elements may have used any of our builds. Put on one zero, their energies agreed within 0.13 meV per atom in nine of ten, but about one magnetic run in fifty ended in another state."}, "notes": ["A learned potential took the relaxation's first steps, and DFT finished it. No distortion of lower symmetry was looked for, except any that an order of spins or orbitals brings, so the crystal may be unstable against one.", "The hull is built from a list of measured and predicted phases of these elements, in the same method. Most of those were relaxed by a learned potential and then loosely by DFT, which in a few left the potential's cell as it was.", "In our tests the cohesive energies of 22 transition metals missed by 0.4 eV per atom on average, and a compound carries its elements' errors in proportion.", "The states at the Fermi level are averaged over about 0.1 eV.", "A label such as Y1 counts that element's sites, in the structure's order.", "The formation energy is relative to hcp Y (ferromagnetic in r²SCAN, unlike the real metal; the moments lower that metal by about 40 meV per Y atom), fcc Cu and fcc Al.", "Our list of phases has no other structure of this formula, so none was compared."], "values": {"formation_energy_eV_per_atom": -0.449, "energy_above_hull_meV_per_atom": 43, "cohesive_energy_eV_per_atom": 4.26, "band_gap_eV": 0.0, "states_at_fermi_level_per_eV_per_atom": 0.36, "unenhanced_sommerfeld_coefficient_mJ_per_K2_per_mol_of_atoms": 0.84, "density_g_per_cm3": 5.18, "volume_Å3_per_atom": 17.1, "magnetic_order": "none", "dimensions_of_bonding": 3, "is_polar": false, "nearest_neighbours_Å": {"Cu–Al": 2.5, "Cu–Cu": 2.65, "Y–Cu": 2.92}, "neighbours": {"Y1": "6 Cu (2 at 2.99 and 4 at 3.06 Å) and 8 Al (2 at 3.16 and 6 at 3.41 Å)", "Y2": "6 Cu (2 at 2.92, 2 at 3.08 and 2 at 3.21 Å) and 8 Al at 2.99 to 3.18 Å", "Cu1": "2 Cu at 2.65 Å, 6 Al (2 at 2.65, 2 at 2.68 and 2 at 2.86 Å) and 4 Y at 3.21 Å", "Cu2": "5 Al (2 at 2.51, 2 at 2.53 and 1 at 2.59 Å), 2 Cu at 2.65 and 2.76 Å and 3 Y (1 at 2.99 and 2 at 3.08 Å)", "Cu3": "5 Al (3 at 2.50, 1 at 2.63 and 1 at 2.65 Å) and 4 Y (2 at 2.92 and 2 at 3.06 Å)", "Al1": "6 Cu (4 at 2.51 and 2 at 2.86 Å), 2 Al at 2.68 Å and 2 Y at 2.99 Å", "Al2": "4 Cu (2 at 2.50 and 2 at 2.68 Å), 4 Al at 2.80 Å and 4 Y (2 at 3.12 and 2 at 3.41 Å)", "Al3": "4 Cu (2 at 2.50, 1 at 2.63 and 1 at 2.65 Å), 2 Al at 2.80 Å and 4 Y (2 at 3.01, 1 at 3.04 and 1 at 3.16 Å)", "Al4": "4 Cu (2 at 2.53, 1 at 2.59 and 1 at 2.65 Å), 3 Al (1 at 2.68 and 2 at 3.07 Å) and 5 Y (2 at 3.05, 1 at 3.18 and 2 at 3.41 Å)"}, "shortest_distances_of_other_pairs_Å": {"Y–Y": 3.76}, "lowest_mixture_of_other_formulas": [{"formula": "Y2Cu5Al5", "space_group": "Pmmm", "share_of_atoms": 0.714, "formation_energy_eV_per_atom": -0.481, "structure_is_from": "Alexandria"}, {"formula": "YCuAl", "space_group": "P-62m", "share_of_atoms": 0.179, "formation_energy_eV_per_atom": -0.483, "structure_is_from": "the Materials Project"}, {"formula": "YAl2", "space_group": "Fd-3m", "share_of_atoms": 0.107, "formation_energy_eV_per_atom": -0.581, "structure_is_from": "the Materials Project"}], "energy_above_that_mixture_meV_per_atom": 43}, "structure": {"origin_choice": 2, "cell": {"a": 4.141, "b": 12.39, "c": 9.329}, "sites": [["Y", "2a", 0.25, 0.25, 0.2421], ["Y", "4e", 0.25, 0.5533, 0.2588], ["Cu", "2a", 0.25, 0.25, 0.7153], ["Cu", "4e", 0.25, 0.1387, 0.9577], ["Cu", "4e", 0.25, 0.5927, 0.6362], ["Al", "2b", 0.25, 0.75, 0.0736], ["Al", "2b", 0.25, 0.75, 0.4677], ["Al", "4e", 0.25, 0.0987, 0.5143], ["Al", "4e", 0.25, 0.568, 0.9183]], "relaxed_in": "r²SCAN", "before_relaxation": {"source": "a calculated one from the Alexandria database", "space_group": "Pmmn", "origin_choice": 2, "cell": {"a": 4.199, "b": 12.495, "c": 9.283}, "sites": [["Y", "2a", 0.25, 0.25, 0.2434], ["Y", "4e", 0.25, 0.5505, 0.257], ["Cu", "2a", 0.25, 0.25, 0.7194], ["Cu", "4e", 0.25, 0.1347, 0.9589], ["Cu", "4e", 0.25, 0.5935, 0.6327], ["Al", "2b", 0.25, 0.75, 0.0765], ["Al", "2b", 0.25, 0.75, 0.4617], ["Al", "4e", 0.25, 0.0997, 0.517], ["Al", "4e", 0.25, 0.5722, 0.9133]]}}, "notes_on_the_results": {"notes": ["No lower state came from starting with parallel or opposed spins."]}, "run_times": {"relaxation_and_ground_state": ["The learned potential PET-MAD, first guess at the structure, which DFT may not use (28 atoms): 20 s on 4 vCPUs (AMD EPYC).", "r²SCAN single point (28 atoms, 20 k-points, spin-polarised): 73 s on 4 vCPUs (Intel Xeon).", "r²SCAN single point, 12 runs: from 17 s (28 atoms, 72 k-points, light settings) to 60 s (56 atoms, 36 k-points, spin-polarised, light settings) on 16 vCPUs (Intel Xeon), summing to 7.2 min.", "r²SCAN relaxation (28 atoms, 84 k-points, 6 steps): 53 s on 16 vCPUs (Intel Xeon).", "r²SCAN single point with band energies (28 atoms, 120 k-points, bands at 117 k-points): 63 s on 16 vCPUs (Intel Xeon).", "Together these used 2.5 vCPU-hours."]}}